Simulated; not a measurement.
{"formula": "LiSnAs", "space_group": "R-3m", "property": "relaxed structure and formation energy", "method": {"name": "r²SCAN+rVV10", "program": "dft"}, "notes": ["A learned potential took the relaxation's first steps, and DFT finished it. No distortion of lower symmetry was looked for, except any that an order of spins or orbitals brings, so the crystal may be unstable against one.", "The values with spin–orbit coupling rest on a further run, with no atom moved. All the others leave it out.", "The hull is built from a list of measured and predicted phases of these elements, in the same method. Most of those were relaxed by a learned potential and then loosely by DFT, which in a few left the potential's cell as it was.", "The formation energy is relative to bcc Li, grey Sn and grey As."], "caution": "Some of these results are doubtful; see the notes after them.", "structure": {"cell": {"a": 4.198, "c": 25.873}, "sites": [["Li", "6c", 0, 0, 0.199], ["Sn", "6c", 0, 0, 0.3759], ["As", "6c", 0, 0, 0.0965]], "relaxed_in": "r²SCAN+rVV10", "before_relaxation": {"source": "a calculated one from the Alexandria database", "space_group": "R-3m", "cell": {"a": 4.254, "c": 26.195}, "sites": [["Li", "6c", 0, 0, 0.1992], ["Sn", "6c", 0, 0, 0.3767], ["As", "6c", 0, 0, 0.0973]]}}, "values": {"formation_energy_eV_per_atom": -0.428, "energy_above_hull_meV_per_atom": 0, "cohesive_energy_eV_per_atom": 3.14, "band_gap_eV": 0.0, "states_at_fermi_level_per_eV_per_atom": 0.04, "unenhanced_sommerfeld_coefficient_mJ_per_K2_per_mol_of_atoms": 0.08, "density_g_per_cm3": 5.06, "volume_Å3_per_atom": 21.94, "magnetic_order": "none", "formation_energy_with_spin_orbit_eV_per_atom": -0.425, "band_gap_with_spin_orbit_eV": 0.0, "states_at_fermi_level_with_spin_orbit_per_eV_per_atom": 0.03, "dimensions_of_bonding": 3, "is_polar": false, "nearest_neighbours_Å": {"Li–As": 2.61, "Sn–As": 2.8}, "neighbours": {"Li": "4 As (3 at 2.61 and 1 at 2.65 Å), 3 Li at 2.94 Å and 3 Sn at 3.39 Å [LiAs₄ tetrahedron]", "Sn": "3 As at 2.80 Å, 3 Sn at 3.27 Å and 3 Li at 3.39 Å", "As": "4 Li (3 at 2.61 and 1 at 2.65 Å) and 3 Sn at 2.80 Å"}, "lowest_mixture_of_other_formulas": [{"formula": "LiSn2As2", "space_group": "R-3m", "share_of_atoms": 0.588, "formation_energy_eV_per_atom": -0.311, "structure_is_from": "our own calculations"}, {"formula": "Li11SnAs5", "space_group": "Cm", "share_of_atoms": 0.333, "formation_energy_eV_per_atom": -0.733, "structure_is_by_analogy": true}, {"formula": "Sn", "share_of_atoms": 0.078}], "energy_above_that_mixture_meV_per_atom": -1}, "notes_on_the_results": {"notes": ["The states at the Fermi level are averaged over about 0.1 eV. Its bands overlap so little that this average may be what gives it most of them, so they and the Sommerfeld coefficient are only rough.", "Through its 4 As, Li shares edges with 3 Li and 3 Sn, and corners with 6 Li (Li–As–Li 107°) and 6 Sn. Through its 3 As, Sn shares edges with 3 Li, and corners with 6 Li and 6 Sn (Sn–As–Sn 97°).", "Learned potentials relaxed some other structures of this formula and put them higher, and DFT didn't calculate them, so one may still be lower. The nearest is in space group P6_3mc, and is estimated to lie about 55 meV per atom higher.", "The relaxed crystal is itself among the listed phases, one from Alexandria.", "No moments survive from a start with parallel spins.", "It has no gap, as the valence and conduction bands overlap, by at least 0.06 eV.", "With spin–orbit coupling it has no gap, as the valence and conduction bands overlap by at least 0.02 eV. Without it there is none, as they overlap by at least 0.06 eV. The two overlaps come from different k-points, so a change in them needn't all be the coupling's.", "Its bands, in r²SCAN+rVV10, touch or overlap only slightly, and that functional can close a real gap."], "on_the_method": {"known_error": "On compounds with a large volume per atom in our tests, it missed measured formation enthalpies by 0.06 eV per atom and volumes by 1.7% on average. Its competing phases and elements may have used any of our builds. Put on one zero, their energies agreed within 0.13 meV per atom in nine of ten, but about one magnetic run in fifty ended in another state."}}, "run_times": {"relaxation_and_ground_state": ["The learned potential PET-MAD, first guess at the structure, which DFT may not use (6 atoms): 16 s on 4 vCPUs (Intel Xeon).", "r²SCAN+rVV10 single point, 3 runs (6 atoms): from 4 s (338 k-points, light settings) to 12 s (338 k-points, spin-polarised, light settings) on 4 vCPUs (AMD EPYC), summing to 22 s.", "r²SCAN+rVV10 relaxation, 2 runs (6 atoms): 7 s (722 k-points, 3 steps) and 8 s (338 k-points, 9 steps) on 16 vCPUs (AMD EPYC).", "r²SCAN+rVV10 single point with band energies, 2 runs (6 atoms, 392 k-points): 7 s (bands at 208 k-points) and 12 s (bands at 611 k-points) on 16 vCPUs (AMD EPYC).", "r²SCAN+rVV10 single point with band energies, 2 runs (6 atoms, 392 k-points): 6 s (bands at 14 k-points) and 6 s (bands at 15 k-points) on 4 vCPUs (AMD EPYC).", "r²SCAN+rVV10 single point with density of states (6 atoms, 196 k-points, 1,568-point k-mesh for the density of states): 10 s on 4 vCPUs (AMD EPYC).", "r²SCAN+rVV10+SOC single point with density of states (6 atoms, 196 k-points, 1,568-point k-mesh for the density of states): 35 s on 16 vCPUs (AMD EPYC).", "r²SCAN+rVV10+SOC single point with band energies (6 atoms, 196 k-points, bands at 11 k-points): 9 s on 16 vCPUs (AMD EPYC).", "Together these used 25 vCPU-minutes."]}}